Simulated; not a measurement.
{"formula": "BaFe2Ga3", "space_group": "Cmcm", "property": "electric field gradients and quadrupole couplings", "method": {"name": "r²SCAN", "program": "dft", "known_error": "In our tests on 74 crystals, none a known magnet or with a U, 83 quadrupole couplings lay typically 10% from the measured ones, but small ones can be far off, and in four salts with nearly degenerate d orbitals Fe's Mössbauer splittings were mostly 1.6 to 3 times too large."}, "notes": ["The gradients are for atoms at rest. Vzz is the tensor's principal value of largest size. A coupling is the size of eQVzz/h, for the isotope's tabulated quadrupole moment Q (Stone, IAEA, INDC(NDS)-0833, 2021). A site's number counts its element's sites in the structure's order.", "The gradients are those of the magnetic state, whose order, uneven filling of the orbitals or slight distortion can give a site a gradient or an asymmetry that the structure's symmetry forbids. Where it makes a site's atoms differ, the largest is given. An NQR line leaves out the hyperfine field of that order, which would split it.", "The remaining notes are on the crystal's structure and ground state.", "r²SCAN puts the magnetic metals Cr, Fe and Co too low in energy beside many of their compounds, so one that has been made can seem unstable, most of all where that element is among its competing phases.", "r²SCAN can give a metal moments that are too large, or that the real one lacks, and can choose the wrong order."], "caution": "Some of these results are doubtful; see the notes after them.", "structure": {"cell": {"a": 10.845, "b": 8.279, "c": 5.098}, "sites": [["Ba", "4c", 0, 0.1557, 0.25], ["Fe", "8e", 0.3011, 0, 0], ["Ga", "4c", 0, 0.5618, 0.25], ["Ga", "8g", 0.2053, 0.7689, 0.25]], "relaxed_in": "r²SCAN", "starting_structure": "a calculated one from the Alexandria database"}, "values": {"sites": {"Ba": {"Vzz_1e21_V_per_m2": -14.6, "asymmetry": 0.27, "isotope": "137Ba", "quadrupole_coupling_size_MHz": 83.5, "highest_NQR_line_MHz": 42.3}, "Fe": {"Vzz_1e21_V_per_m2": -9.15, "asymmetry": 0.4}, "Ga1": {"Vzz_1e21_V_per_m2": -7.86, "asymmetry": 0.43, "Vzz_axis": "along a", "isotope": "69Ga", "quadrupole_coupling_size_MHz": 32.5, "highest_NQR_line_MHz": 16.7}, "Ga2": {"Vzz_1e21_V_per_m2": -9.38, "asymmetry": 0.55, "Vzz_axis": "at 36° to its shortest bond (to Fe)", "isotope": "69Ga", "quadrupole_coupling_size_MHz": 38.8, "highest_NQR_line_MHz": 20.3}}}, "ground_state": {"method": "r²SCAN", "program": "dft", "energy_above_hull_meV_per_atom": 111, "magnetic_order": "antiferromagnetic"}, "notes_on_the_results": {"notes": ["By Löwdin's projections, Ga1's p orbital along the axis of Vzz holds 0.91 electrons, and the two across it 0.73 each on average; Ga2's p orbital along the axis of Vzz holds 0.98 electrons, and the two across it 0.73 each on average. These counts move charge from anions to cations, so they compare only between sites with like neighbours, and to about 0.03 electron. In our tests such counts followed large changes of a gradient, but not always those of about 10%.", "At Ba and Fe, a coarser mesh of k-points may change the gradient by up to a quarter, or by 0.04 × 10²¹ V/m² where it is small."]}, "run_times": {"this_property": ["r²SCAN single point with electric field gradients, 2 runs (12 atoms, spin-polarised): 69 s (360 k-points) and 2.2 min (864 k-points) on 16 vCPUs (AMD EPYC).", "r²SCAN single point (12 atoms, 360 k-points, spin-polarised): 83 s on 16 vCPUs (AMD EPYC).", "Together these used 77 vCPU-minutes."]}}